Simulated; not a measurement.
{"material": "amorphous Si₅₅C₄₅ at 2.476 g/cm³", "family": "covalent amorphous films", "design": {"base": "Si", "second": "C", "second_percent": 45, "third": null, "third_percent": 0, "fourth": null, "fourth_percent": 0, "packing": 97}, "nominal_atomic_percent": {"C": 45.0, "Si": 55.0}, "method": "One cell of this glass, which learned potentials quenched from the melt and DFT then relaxed. One cell's values scatter about the glass's. Springs hindered gas molecules from forming while it was hot, and where there is Si they also hinder any O from bonding to C or H. The density is an input. So fast a quench leaves far more dangling bonds than a real film has, and the composition may really crystallise or unmix. VASP then calculated the cells in r²SCAN+rVV10 at one k-point, without spin. A cell counts as relaxed if no force is over 0.15 eV/Å. A learned potential proposes how the ions follow a strain or a field, and directions in which it slides are pinned. That can leave one cell's modulus a fifth too high. The moduli are Voigt's averages, an upper bound. Neighbours are counted within 0.4 Å of the sum of their covalent radii but not across four-membered rings, and their means are over the atoms other than hydrogen. The mean bond length averages each kind of bond's median, and leaves out bonds to hydrogen. The formation energy is from the elements' crystals and molecules, whose runs had their own cutoff and k-meshes, with no correction. The electrons' responses are plain r²SCAN's. The spectrum is of independent electrons on a finer mesh, with the empty bands raised by HSE06's shift. The index is at 633 nm, from ε∞ in a finite field, with that spectrum's dispersion. A defect's absorption can pull a cell's index below √ε∞.", "check_against_measurements": {"summary": "Against measurements on deposited films, at their measured densities, this method's mean error, and its root-mean-square error in a change, were: Young's modulus 15% high and 31% (9 cases, and 4 with no value); index 31% high and 76% (10 cases, and 7 with no value); dielectric constant κ 4% low and 23% (13 cases, and 1 with no value). Over amorphous materials of all sorts, they were 1% high and 2% for 50 bond lengths, and 1% high and 13% for 53 coordination numbers. The index did no better than predicting no change. No formation energy or thermal conductivity was compared.", "properties": {"Young's modulus": {"bar": "missed, with an error in a change of 31%, against a bar of 22% and 143% for predicting no change", "least_change_taken_as_resolved": "37%"}, "dielectric constant κ": {"bar": "missed, with an error in a change of 23%, against a bar of 15% and 40% for predicting no change", "least_change_taken_as_resolved": "27%"}, "mean bond length": {"bar": "missed, with an error in a change of 2.7% among films, against a bar of 2% and 22% for predicting no change", "least_change_taken_as_resolved": "4%"}, "mean coordination number": {"bar": "missed, with an error in a change of 13% (15% among films), against a bar of 10% and 69% for predicting no change", "least_change_taken_as_resolved": "17%"}}, "failed": {"refractive index": "an error in a change of 76%, against a bar of 3.5% and 18% for predicting no change"}}, "atoms_in_the_cell": {"C": 45, "Si": 55}, "density_g_per_cm3": 2.476, "youngs_modulus_gpa": 181.099, "mean_coordination": 3.84, "mean_bond_length_angstrom": 1.969, "formation_energy_ev_per_atom": 0.303, "pressure_gpa": -6.043, "bulk_modulus_gpa": 81.421, "shear_modulus_gpa": 80.182, "failures": [], "structure_from_the_learned_potential": {"cubic_cell_side_angstrom": 11.183, "positions_angstrom": {"C": [[0.262, 9.054, 10.935], [0.633, 6.099, 1.238], [9.128, 1.318, 9.518], [10.518, 0.64, 0.691], [1.376, 11.059, 6.02], [7.421, 10.61, 3.237], [5.296, 8.851, 10.703], [10.986, 5.914, 6.719], [9.561, 8.311, 2.161], [8.882, 4.044, 8.216], [3.707, 0.834, 7.624], [2.953, 9.291, 8.788], [7.318, 9.392, 6.179], [0.802, 3.909, 8.78], [4.617, 4.304, 3.673], [2.437, 2.841, 5.839], [0.31, 6.919, 4.288], [3.523, 4.798, 0.942], [7.73, 1.606, 1.005], [3.155, 7.051, 2.993], [9.839, 3.923, 4.667], [8.76, 5.327, 2.155], [9.972, 9.556, 4.813], [3.9, 6.823, 8.262], [3.67, 0.743, 4.549], [9.161, 0.795, 5.909], [5.385, 3.076, 6.304], [7.451, 2.663, 3.938], [10.072, 3.692, 0.038], [5.673, 2.518, 9.441], [1.029, 0.326, 9.175], [2.981, 7.855, 0.229], [8.171, 2.946, 7.312], [8.287, 9.744, 0.03], [4.065, 9.271, 6.275], [4.328, 9.969, 2.382], [9.274, 6.762, 10.758], [2.897, 5.676, 5.56], [2.421, 10.788, 0.207], [0.298, 1.339, 3.997], [5.477, 6.737, 5.498], [8.522, 6.769, 4.793], [6.839, 8.004, 2.177], [1.135, 9.142, 2.384], [1.458, 4.176, 3.15]], "Si": [[2.039, 3.105, 7.71], [7.096, 5.818, 5.628], [1.314, 6.701, 5.99], [8.724, 0.349, 11.143], [10.823, 0.086, 5.233], [4.193, 6.133, 4.229], [3.933, 2.108, 9.001], [3.85, 6.559, 1.245], [4.529, 0.67, 2.912], [3.862, 9.575, 0.606], [4.658, 3.708, 1.798], [7.444, 5.354, 8.058], [1.303, 6.094, 3.009], [10.15, 5.79, 5.099], [9.943, 5.507, 0.75], [0.703, 10.438, 1.061], [5.905, 9.275, 3.209], [2.813, 4.085, 4.526], [6.99, 9.142, 9.944], [2.926, 10.235, 5.174], [3.874, 7.938, 9.726], [1.803, 0.737, 7.592], [5.97, 7.388, 0.634], [8.85, 8.357, 5.702], [6.853, 10.332, 7.841], [6.644, 2.855, 11.011], [10.63, 4.706, 7.934], [8.752, 3.826, 3.12], [8.782, 3.232, 9.934], [6.318, 3.27, 7.844], [10.877, 8.53, 3.435], [4.285, 5.906, 6.811], [8.426, 1.089, 7.749], [4.335, 10.315, 7.8], [1.777, 4.51, 1.134], [8.687, 2.6, 5.495], [0.648, 3.369, 10.542], [8.277, 10.574, 4.928], [11.182, 3.069, 3.688], [9.669, 2.329, 1.335], [5.64, 8.619, 5.482], [7.632, 6.815, 10.011], [4.059, 1.871, 6.084], [9.732, 8.428, 0.132], [6.945, 1.209, 2.73], [1.229, 7.826, 0.773], [10.892, 1.154, 10.065], [8.353, 6.958, 2.812], [1.846, 1.349, 4.894], [1.578, 9.914, 9.862], [2.277, 1.194, 10.433], [8.092, 9.4, 1.899], [6.104, 3.764, 4.753], [2.811, 8.98, 3.191], [2.894, 8.114, 7.319]]}}, "structure_relaxed_by_dft": {"cubic_cell_side_angstrom": 11.183, "positions_angstrom": {"C": [[0.256, 9.065, 10.927], [0.631, 6.095, 1.235], [9.141, 1.308, 9.497], [10.516, 0.657, 0.695], [1.353, 11.055, 6.012], [7.359, 10.611, 3.244], [5.302, 8.829, 10.7], [10.929, 5.994, 6.74], [9.548, 8.298, 2.138], [8.876, 4.053, 8.209], [3.712, 0.838, 7.621], [2.964, 9.306, 8.792], [7.318, 9.383, 6.199], [0.779, 3.889, 8.734], [4.651, 4.351, 3.669], [2.43, 2.808, 5.821], [0.297, 6.917, 4.294], [3.51, 4.843, 0.946], [7.714, 1.602, 0.969], [3.124, 7.048, 3.009], [9.85, 3.928, 4.674], [8.742, 5.322, 2.131], [9.972, 9.548, 4.796], [3.854, 6.798, 8.293], [3.706, 0.689, 4.575], [9.144, 0.796, 5.881], [5.387, 3.065, 6.287], [7.444, 2.668, 3.91], [10.095, 3.691, 0.026], [5.66, 2.536, 9.429], [1.038, 0.335, 9.185], [2.974, 7.875, 0.23], [8.159, 2.936, 7.305], [8.283, 9.735, 0.033], [4.063, 9.259, 6.303], [4.32, 9.876, 2.418], [9.335, 6.748, 10.685], [2.865, 5.661, 5.579], [2.437, 10.801, 0.221], [0.303, 1.334, 3.973], [5.462, 6.715, 5.543], [8.507, 6.773, 4.774], [6.829, 7.974, 2.194], [1.123, 9.135, 2.378], [1.47, 4.174, 3.147]], "Si": [[2.041, 3.113, 7.691], [7.104, 5.818, 5.645], [1.289, 6.728, 5.993], [8.723, 0.333, 11.141], [10.801, 0.069, 5.209], [4.162, 6.163, 4.27], [3.928, 2.117, 9.001], [3.842, 6.611, 1.263], [4.613, 0.458, 3.024], [3.887, 9.564, 0.609], [4.844, 4.031, 1.783], [7.437, 5.374, 8.063], [1.305, 6.106, 3.021], [10.125, 5.809, 5.1], [9.95, 5.504, 0.728], [0.689, 10.443, 1.063], [5.892, 9.183, 3.25], [2.811, 4.089, 4.539], [6.998, 9.134, 9.924], [2.915, 10.195, 5.206], [3.869, 7.934, 9.726], [1.808, 0.695, 7.596], [5.98, 7.348, 0.626], [8.849, 8.351, 5.699], [6.859, 10.352, 7.861], [6.696, 2.84, 10.95], [10.592, 4.776, 7.953], [8.771, 3.809, 3.087], [8.806, 3.227, 9.911], [6.325, 3.299, 7.823], [10.859, 8.519, 3.426], [4.247, 5.923, 6.829], [8.427, 1.087, 7.73], [4.357, 10.318, 7.819], [1.778, 4.528, 1.171], [8.678, 2.614, 5.491], [0.674, 3.355, 10.515], [8.256, 10.571, 4.923], [0.038, 3.091, 3.765], [9.65, 2.333, 1.326], [5.634, 8.591, 5.526], [7.648, 6.839, 9.983], [4.071, 1.863, 6.074], [9.734, 8.416, 0.14], [6.975, 1.232, 2.695], [1.218, 7.837, 0.784], [10.889, 1.158, 10.07], [8.334, 6.948, 2.815], [1.85, 1.315, 4.876], [1.591, 9.907, 9.879], [2.29, 1.19, 10.419], [8.06, 9.37, 1.885], [6.12, 3.778, 4.757], [2.784, 8.949, 3.209], [2.87, 8.12, 7.331]]}}, "run_times": ["melt and quenches on learned NEPs in LAMMPS, and an anneal on PET-MAD-S 1.6, 6 runs (100 atoms): 4,884 to 5,902 s each on 4 vCPUs (AMD EPYC).", "r²SCAN+rVV10 relaxation in VASP, 6 runs (100 atoms): 329 to 1,102 s each on 16 vCPUs (AMD EPYC, Intel Xeon).", "r²SCAN response to a field in VASP, 4 runs (100 atoms): 615 to 1,124 s each on 16 vCPUs (AMD EPYC, Intel Xeon).", "r²SCAN+rVV10 force constants in VASP, 4 runs (100 atoms): 404 to 702 s each on 16 vCPUs (AMD EPYC, Intel Xeon).", "r²SCAN+rVV10 elastic constants in VASP, 6 runs (100 atoms): 707 to 1,191 s each on 16 vCPUs (AMD EPYC, Intel Xeon).", "HSE06 levels in VASP, 4 runs (100 atoms): 81 to 116 s each on 16 vCPUs (AMD EPYC, Intel Xeon).", "r²SCAN optical spectrum in VASP, 4 runs (100 atoms): 335 to 564 s each on 16 vCPUs (AMD EPYC, Intel Xeon)."]}